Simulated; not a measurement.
{"material": "A free film of wurtzite (P6₃mc) AlN with (10-10) faces, 2 layers of cations thick, at its crystal's own lattice, bare", "series": ["A free film of wurtzite (P6₃mc) AlN with (10-10) faces, at its crystal's own lattice, bare. What changes is the thickness.", "A free film of a compound in the phase wurtzite (P6₃mc) with (10-10) faces, 2 layers of cations thick, at its crystal's own lattice, bare. What changes is the compound."], "method": "Plane-wave PAW DFT in VASP 6.6.1, with static nuclei and a 600 eV cutoff, on a neutral periodic film of Al4N4 with 14 Å of vacuum and a dipole correction. It was cut from the crystal's r²SCAN+rVV10 structure (indexed on a cell of 3.102, 3.102 and 4.970 Å at 90.0°, 90.0° and 120.0°), with a face of 3.102 × 4.970 Å at 90.0°. Energies are on a 4×2 k-mesh that is shifted off Γ. Levels are on a 4×4 one with Γ, which can miss a band's edge, and so are HSE06's energies, as differences from r²SCAN+rVV10's. One-shot HSE06 is HSE06's energy and levels on r²SCAN+rVV10's orbitals, without self-consistency. There is no vibrational energy, substrate or electrode. The learned potential PET-MAD, with an electrostatic term of ours, relaxed 316 arrangements of a face on 2 cuts of the crystal, with the inside held, and then 33 whole films. It also relaxed 3 starts made from the forms that like films take at another thickness or strain, in a smaller cell or in a like compound. With steps from PET-MAD, r²SCAN+rVV10 relaxed 2 structures, and this is the lowest that keeps the phase. The others ended -0.30 eV from it. No larger cell was searched, and no other phase unless this film or a like one fell into it. Every atom was free, with no symmetry. The other functionals' values are single points on that structure and on its crystal's. By our own marks, a film keeps its phase if at most a twentieth of its middle layers' bonds break, as few are new, and as vectors they lie within 0.28 Å of the crystal's on average. A bond that moves by over 1.2 Å counts as broken.", "known_errors": ["r²SCAN+rVV10's bare surface energies, as means over Wulff shapes, against 17 measured on oxides, nearly all by calorimetry on powders: 28% off on average (our mark is 25%), and 7 are too large in size; the changes between them are 79% off (mark 50%), and 37 of 49 go the right way. This missed our marks. The measurements disagree too: monoclinic ZrO2 has 3.45 J/m² by its heat of solution (Radha et al., 2009), and 1.93 by that of adsorbing water (Drazin and Castro, 2015).", "r²SCAN+rVV10's shifts of the outer atoms, against 18 from diffraction on TiO2, Al2O3, MgO and ZnO: 64% off on average (our mark is 40%), and 12 are too large in size; 16 of 18 have the right sign. This missed our marks.", "The crystals' ionisation energies in HSE06, one-shot or self-consistent, against 9 from photoemission on oxides and GaN: 7% off on average (our mark is 10%), and 3 are too large in size; the changes between them are 71% off (mark 50%), and 24 of 27 go the right way. This missed our marks.", "A search with twice the effort, from another seed, found a lower form, by over 0.02 J/m², in 0 of 40 bare films that keep their phase. The largest gain was 0.00 J/m², or 0% of their mean surface energy.", "The records give the forms so found, but a film with no such start may have missed as much.", "In PBEsol, Quantum ESPRESSO's energies for each area differ from VASP's by 1.1% on average, in 82 of our bare films.", "On average over the 39 of our bare AlN films that had both, one-shot HSE06 differs from self-consistent HSE06 by 0.2% in the energy for each area, +0.12 eV (+1.9%) in the ionisation energy and +0.01 eV (+0.3%) in the gap."], "doubts": ["Some of these results are doubtful; see the notes after them."], "thickness_at_the_crystal's_density_nm": 0.54, "r²SCAN+rVV10_phase": "Of the 8 bonds that its middle has as cut, it has broken 0, and it has made 0 new. As vectors they lie 0.26 Å from the crystal's. The coordination there is 3.3. So it keeps its phase. It is only metastable, as another film that was found lies 0.30 eV a cell (74 meV per cation) lower in r²SCAN+rVV10, at the same lattice. Of the 8 bonds that that one's middle has as cut, it has broken 3, and it has made 1 new. As vectors they lie 0.80 Å from the crystal's. The coordination there is 3.3. So it has left its phase, as it was cut.", "energies": {"about": "The film's energy over that of its crystal, for the area of its two faces, so it's their mean.", "surface_energy_J_per_m2": {"r²SCAN+rVV10": 2.467, "r²SCAN": 2.285, "PBEsol": 2.21, "LDA": 2.313, "one-shot HSE06": 2.195, "HSE06": 2.19, "spread_as_percent_of_the_main_value": 11}, "the_compound's_usual_phase": "wurtzite (P6₃mc)", "the_film's_energy_over_that_phase's_crystal_meV_per_cation": {"r²SCAN+rVV10": 1186.8, "r²SCAN": 1099.3, "PBEsol": 1062.9, "LDA": 1112.5, "one-shot HSE06": 1056.0, "HSE06": 1053.3}}, "r²SCAN+rVV10_stress": {"about": "The film's stress beyond its crystal's, as the mean of its two faces. It's positive where a face would shrink, and x is along the cell's first axis.", "surface_stress_N_per_m": {"xx": -3.22, "yy": -2.08, "xy": 0.0}}, "r²SCAN+rVV10_polarisation": {"cations'_mean_shift_against_the_anions_along_x_y_and_the_normal_A": {"in_the_crystal": [0.0, 0.588, 0.0], "in_the_film's_middle": [0.0, 0.681, 0.0]}, "about_that_shift": "The film's is only rough, and can be about 0.1 Å off. It's taken from the anions that are bonded to its middle cations, so it weighs them unevenly and takes in the next layers too."}, "levels_eV": {"the_top's_vacuum_over_the_bottom's": {"r²SCAN+rVV10": 0.0, "r²SCAN": 0.0, "PBEsol": 0.0, "LDA": 0.0, "HSE06": 0.0}, "about_the_edges": "Against the vacuum beside each face. The film's own edges are its last filled and first empty levels, wherever in the film they lie. The crystal's edges are those of the bulk, placed by the mean potential at the middle layers' cations, so they leave out surface states and confinement.", "the_film's_own_edges": {"r²SCAN+rVV10": {"top": {"ionisation_energy": 5.92, "electron_affinity": 2.87}, "bottom": {"ionisation_energy": 5.92, "electron_affinity": 2.87}, "gap": 3.05}, "one-shot HSE06": {"top": {"ionisation_energy": 6.49, "electron_affinity": 2.73}, "bottom": {"ionisation_energy": 6.49, "electron_affinity": 2.73}, "gap": 3.77}, "HSE06": {"top": {"ionisation_energy": 6.4, "electron_affinity": 2.62}, "bottom": {"ionisation_energy": 6.4, "electron_affinity": 2.62}, "gap": 3.77}}, "the_crystal's_edges": {"r²SCAN+rVV10": {"top": {"ionisation_energy": 6.22, "electron_affinity": 1.3}, "bottom": {"ionisation_energy": 6.22, "electron_affinity": 1.3}, "gap": 4.92}, "one-shot HSE06": {"top": {"ionisation_energy": 6.78, "electron_affinity": 1.18}, "bottom": {"ionisation_energy": 6.78, "electron_affinity": 1.18}, "gap": 5.6}, "HSE06": {"top": {"ionisation_energy": 6.69, "electron_affinity": 1.05}, "bottom": {"ionisation_energy": 6.69, "electron_affinity": 1.05}, "gap": 5.64}}}, "r²SCAN+rVV10_structure": {"about": "Coordinations are Hoppe's effective ones, with their weighted bond lengths. An anion's charge is Bader's, with its hydrogens'. A face's anions are those down to 1.2 Å under its outer layer of cations.", "space_group_within_0.05_A": "Pmc2_1", "its_cut_leaves_two_like_faces": true, "the_crystal": {"coordination": 4.0, "bond_A": 1.888, "bader_charge_e": 2.42, "anions": ["2 N on 4 cations at 1.89 Å, -2.42 e"]}, "layers_of_cations_from_the_top": {"coordination": [3.3, 3.3], "bond_A": [1.825, 1.825], "bader_charge_e": [2.38, 2.38]}, "spacings_between_them_A": [2.538], "their_changes_from_the_crystal's_percent": [-5.5], "each_face's_anions_and_any_foreign_ones_inside": {"top": ["1 N on 3 cations at 1.79 Å, -2.33 e", "1 N on 4 cations at 1.89 Å, -2.42 e"], "bottom": ["1 N on 3 cations at 1.79 Å, -2.33 e", "1 N on 4 cations at 1.89 Å, -2.42 e"]}, "cell_A": [[3.102, 0.0, 0.0], [0.0, 4.97, 0.0], [0.0, 0.0, 17.5]], "fractional_positions": {"N": "0.0003 0.9331 0.5996; 0.5003 0.4323 0.5518; 0.5003 0.9323 0.4482; 0.0003 0.4331 0.4004", "Al": "0.0004 0.5818 0.5848; 0.5004 0.0567 0.5602; 0.5003 0.5567 0.4398; 0.0004 0.0818 0.4152"}}, "notes_on_the_results": {"doubts": ["Any faces with which it leaves its phase are passed over, so its faces needn't be those that it has at other thicknesses.", "Its polar shift is only rough, and can be off by up to 40% of the crystal's. It's taken from its middle cations' bonded anions alone, as the film is too thin or too rearranged for their whole cages.", "No barrier towards the lower film was calculated, so this one may only rest on a shoulder on the way there."]}, "run_times": ["a crystal's r²SCAN+rVV10 relaxation in VASP, with steps from PET-MAD, 4 runs (2 to 4 atoms): 84 to 162 s each on 8 vCPUs (AMD EPYC).", "a search of the faces with the learned potential PET-MAD, 3 runs (8 atoms): 87 to 122 s each on 16 vCPUs (AMD EPYC, Intel Xeon).", "a film's r²SCAN+rVV10 relaxation in VASP, with steps from PET-MAD, 2 runs (8 atoms): 172 to 177 s each on 8 vCPUs (AMD EPYC).", "relaxations with the learned potential PET-MAD, 2 runs (8 atoms): 20 to 21 s each on 8 vCPUs (AMD EPYC).", "a film's single points in VASP, in r²SCAN+rVV10, r²SCAN, PBEsol and the LDA, with Bader's charges by critic2 (8 atoms): 153 s on 8 vCPUs (Intel Xeon).", "a film's one-shot HSE06 single point in VASP, after one in r²SCAN+rVV10 (8 atoms): 98 s on 8 vCPUs (Intel Xeon).", "a film's HSE06 single point in VASP, after one in r²SCAN+rVV10 (8 atoms): 179 s on 16 vCPUs (AMD EPYC).", "a crystal's single points in VASP, in r²SCAN+rVV10, r²SCAN, PBEsol and the LDA, with Bader's charges by critic2, 2 runs (4 atoms): 93 to 229 s each on 8 vCPUs (AMD EPYC).", "a crystal's one-shot HSE06 single point in VASP, after one in r²SCAN+rVV10, 2 runs (4 atoms): 56 to 73 s each on 8 vCPUs (AMD EPYC).", "a crystal's HSE06 single point in VASP, after one in r²SCAN+rVV10, 2 runs (4 atoms): 214 to 232 s each on 16 vCPUs (AMD EPYC).", "a crystal's r²SCAN+rVV10 relaxation in VASP, with steps from PET-MAD (8 atoms): 309 s on 16 vCPUs (AMD EPYC)."]}